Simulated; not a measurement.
{"formula": "HfSnS4", "space_group": "P2/m", "property": "lattice thermal conductivity", "of": {"temperature_K": 600}, "method": {"name": "the phonons' Boltzmann equation with three-phonon, four-phonon and isotope scattering, and wave-like tunnelling between branches, on forces from r²SCAN+rVV10", "program": "The DFT code, phono3py 4.13 and FourPhonon 1.3, with our own scripts for the force constants", "known_error": "In our test of r²SCAN+rVV10 near 300 K on 14 crystals of layers or chains, and none of molecules, it was typically a factor of 1.4 from the measured value, and mostly too high."}, "notes": ["The crystal is taken as perfectly ordered, and any mixing of its elements on one kind of site, as in a solid solution, would usually lower the conductivity, and greatly if their masses differ widely.", "The conductivity is a mean over directions, for the perfect lattice as it is at 0 K, whether or not that survives to this temperature.", "The force constants were fitted to the forces in 244 randomly displaced supercells, with Born charges found by perturbation theory with r²SCAN.", "Across weak bonds the value is the least sure: in three layered crystals, other random supercells moved it by 11 to 24%, and the ratio of the best direction to the worst by up to 37%.", "The strongest bonds set the cubic forces' share, which says little of a loosely held atom.", "The carriers' medians are weighted by the heat that each mode carries, and that of the free path needn't be the product of the other two. These medians follow whichever modes still carry the heat, so more scattering can raise them.", "The carriers' speed along a direction is only its part that way, and the figures that name no direction are of the mean.", "Branches are counted from the lowest at each wavevector.", "The phonons' mesh has 2,057 wavevectors, and a listed mode's share of the heat is that of all its equivalent wavevectors together. The modes nearest Γ also stand for the longer waves that the mesh misses, so their shares, and those of the lowest frequencies, depend on the mesh. The four-phonon rates are sampled at random, so the lifetime and share of a mode that is scattered mostly that way can be far off.", "Tunnelling between branches is in the conductivity, and is left out of the shares of the heat and of the medians.", "An element's sites are numbered in the order in which the structure lists them.", "Wavevectors q are in the reciprocal axes of the conventional cell.", "The values leave out spin–orbit coupling."], "caution": "Some of these results are doubtful; see the notes after them.", "structure": {"cell": {"a": 6.377, "b": 3.636, "c": 5.933, "beta": 91.24}, "sites": [["Hf", "1a", 0, 0, 0], ["Sn", "1e", 0.5, 0.5, 0], ["S", "2m", 0.3311, 0, 0.7555], ["S", "2n", 0.1645, 0.5, 0.2454]], "relaxed_in": "r²SCAN+rVV10", "starting_structure": "a calculated one from the Alexandria database"}, "values": {"conductivity_W_per_m_K": 2.4, "conductivity_by_axis_W_per_m_K": {"a": 2.3, "b": 4.0, "c": 0.67}, "isotopically_pure_conductivity_W_per_m_K": 2.4, "conductivity_in_100_nm_grains_W_per_m_K": 1.7, "conductivity_by_axis_within_one_100_nm_grain_W_per_m_K": {"a": 1.7, "b": 3.1, "c": 0.49}, "frequency_below_which_heat_is_carried_in_100_nm_grains_cm-1": {"50%": 55, "90%": 129}, "percent_of_heat_by_the_lowest_three_branches_in_100_nm_grains": 54, "lattice_thermal_diffusivity_mm2_per_s": 1.3, "isochoric_heat_capacity_MJ_per_m3_K": 1.76, "heat_carriers": {"median_free_path_nm": 22, "median_speed_km_per_s": 2.7, "median_lifetime_ps": 10, "percent_of_heat_capacity_that_carries_half_the_heat": 1.0}, "heat_carriers_along_the_best_direction": {"median_speed_km_per_s": 2.6, "median_lifetime_ps": 5.1, "percent_of_heat_capacity_that_carries_half_the_heat": 0.91}, "heat_carriers_along_the_worst_direction": {"median_speed_km_per_s": 1.3, "median_lifetime_ps": 23, "percent_of_heat_capacity_that_carries_half_the_heat": 0.13}, "frequency_below_which_heat_is_carried_cm-1": {"50%": 36, "90%": 114}, "percent_of_heat_by_frequency_cm-1": {"0 to 40": 54, "40 to 60": 12, "60 to 80": 11, "80 to 100": 10, "100 to 120": 5, "120 to 140": 3, "140 to 160": 1, "over 160": 5}, "percent_of_heat_by_branch": {"1": 17, "2": 19, "3": 29, "4": 15, "5": 12, "6": 4, "7 to 18": 5}, "modes_that_carry_the_most_heat": [{"branch": 3, "at": "q = (0, 1/17, 1/11)", "equivalent_wavevectors": 4, "frequency_cm-1": 29, "speed_km_per_s": 4.9, "lifetime_ps": 32, "percent_of_heat": 3.5}, {"branch": 3, "at": "q = (0, 1/17, 0)", "equivalent_wavevectors": 2, "frequency_cm-1": 28, "speed_km_per_s": 5.1, "lifetime_ps": 39, "percent_of_heat": 2.9}, {"branch": 3, "at": "q = (1/11, 1/17, −1/11)", "equivalent_wavevectors": 4, "frequency_cm-1": 36, "speed_km_per_s": 4.6, "lifetime_ps": 27, "percent_of_heat": 2.3}, {"branch": 3, "at": "q = (1/11, 1/17, 0)", "equivalent_wavevectors": 4, "frequency_cm-1": 35, "speed_km_per_s": 4.8, "lifetime_ps": 22, "percent_of_heat": 2.2}, {"branch": 3, "at": "q = (1/11, 0, 0)", "equivalent_wavevectors": 2, "frequency_cm-1": 23, "speed_km_per_s": 4.7, "lifetime_ps": 35, "percent_of_heat": 1.8}, {"branch": 3, "at": "q = (0, 1/17, 2/11)", "equivalent_wavevectors": 4, "frequency_cm-1": 32, "speed_km_per_s": 4.2, "lifetime_ps": 25, "percent_of_heat": 1.5}, {"branch": 3, "at": "q = (1/11, 1/17, 1/11)", "equivalent_wavevectors": 4, "frequency_cm-1": 36, "speed_km_per_s": 4.6, "lifetime_ps": 17, "percent_of_heat": 1.4}, {"branch": 3, "at": "q = (1/11, 0, 1/11)", "equivalent_wavevectors": 2, "frequency_cm-1": 23, "speed_km_per_s": 4.4, "lifetime_ps": 34, "percent_of_heat": 1.4}], "heat_capacity_weighted_anharmonic_linewidth_percent_of_frequency": 7.5, "cubic_forces_at_classical_thermal_displacements_percent_of_harmonic": 25, "four_phonon_percent_of_heat_carrying_phonons_scattering": 20, "tunnelling_percent_of_conductivity": 9}, "ground_state": {"method": "r²SCAN+rVV10", "program": "dft", "energy_above_hull_meV_per_atom": 60, "magnetic_order": "none"}, "notes_on_the_results": {"notes": ["The conductivity would be 28% higher without four-phonon scattering, and 2% lower in the relaxation-time approximation.", "Our own correction for the longest sound waves, which phono3py's mesh samples poorly, gives 10% of the conductivity.", "The grains' walls are taken to scatter every phonon. The conductivity in grains includes 0.21 W/(m K) of tunnelling, which was calculated again with the walls' scattering added to the modes' widths. The values by axis within one grain include tunnelling.", "Tunnelling isn't calculated again for the mean values without four-phonon scattering and with one isotope of each element, but is held at 0.21 W/(m K).", "By the fitted force constants, the lowest optical mode at Γ is 50 cm⁻¹, moving the atoms mostly along c, with 49% of its kinetic energy on Sn and 42% on Hf; and the lowest mode of the waves that double the cell, at q = (0, 0, 1/2), is 24 cm⁻¹, moving the atoms mostly along a, with 43% of its kinetic energy on Hf, 30% on Sn and 27% on S (14% on S2 and 14% on S1). Under 40 cm⁻¹ the fit can be off by tens of cm⁻¹, and can hide a weak instability. A mode can be low because its atoms are heavy, so these shares needn't show which atom is held most loosely.", "At 600 K its phonons are strongly damped. Heat then also shifts their frequencies, which is left out, and can change the value by a third or more.", "A separate calculation of its harmonic spectrum, by frozen waves, found no imaginary mode at its own wavevectors.", "The remaining notes are on the crystal's structure and ground state.", "In r²SCAN+rVV10, a gap as narrow as this crystal's is often half the real one, or less."]}, "run_times": {"this_property": ["Drawing of randomly displaced supercells: 1 s on 4 vCPUs (AMD EPYC).", "r²SCAN+rVV10 single point, 248 runs: from 6 s (24 atoms, 36 k-points) to 33 s (30 atoms, 4×4×4 k-mesh) on 16 vCPUs (AMD EPYC), summing to 56 min.", "r²SCAN DFPT permittivity and Born charges with their ground state (6 atoms, 168 k-points, further k-points of its own for the field's response): 31 s on 16 vCPUs (AMD EPYC).", "phono3py and FourPhonon, phonon Boltzmann transport with three-phonon scattering and randomly sampled four-phonon processes, after a fit of force constants to given forces (6 atoms, 2,057 three-phonon q-points): 6.7 min on 16 vCPUs (Intel Xeon).", "Together these used 17 vCPU-hours."]}}